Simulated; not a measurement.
{"formula": "Hf5Sn3", "space_group": "P6_3/mcm", "property": "relaxed structure and ground state", "method": {"name": "r²SCAN+rVV10", "program": "dft", "spin_orbit_shift_from": {"band gap": "r²SCAN+rVV10+SOC", "formation energy": "r²SCAN+rVV10+SOC"}, "in_general": "The crystal is relaxed with density functional theory in a plane-wave PAW code, using r²SCAN+rVV10, with spin. That is r²SCAN, a meta-GGA functional, with the nonlocal rVV10 term for dispersion forces. DFT starts from a learned potential's guess (PET-MAD or PET-OMat) where that lies near the starting structure, and from the starting structure too where the guess goes far. A few collinear magnetic orders are tried wherever a moment survives, and the relaxation keeps the starting symmetry unless such an order lowers it. All this is at 0 K, for perfectly ordered crystals, without zero-point energy, spin–orbit coupling or a Hubbard U.", "caveats": ["In tests, the formation energies of hafnium's oxides and nitrides differed by up to 0.07 eV per atom between programs that used the same functional."]}, "structure": {"cell": {"a": 8.378, "c": 5.682}, "sites": [["Hf", "4d", "1/3", "2/3", 0], ["Hf", "6g", 0.245, 0, 0.25], ["Sn", "6g", 0.6071, 0, 0.25]], "relaxed_in": "r²SCAN+rVV10", "starting_structure": "a measured one from the Crystallography Open Database", "before_relaxation": {"space_group": "P6_3/mcm", "cell": {"a": 8.376, "c": 5.737}, "sites": [["Hf", "4d", "1/3", "2/3", 0], ["Hf", "6g", 0.24, 0, 0.25], ["Sn", "6g", 0.615, 0, 0.25]]}}, "values": {"volume_Å3_per_atom": 21.59, "density_g_per_cm3": 12.01, "formation_energy_eV_per_atom": -0.472, "cohesive_energy_eV_per_atom": 5.95, "band_gap_eV": 0.0, "formation_energy_with_spin_orbit_eV_per_atom": -0.475, "band_gap_with_spin_orbit_eV": 0.0, "magnetic_order": "none"}, "measured": ["Measured at an unlisted temperature: a = 8.376 Å and c = 5.737 Å (Monatshefte für Chemie 91, 1174, 1960; COD 1523285). The relaxed volume is 0.9% smaller. In the measured cell, the relaxed fractional coordinates put every atom within 0.07 Å of its measured place."], "notes_on_the_results": {"notes": ["Relaxed Hf₅Sn₃: space group P6_3/mcm, 16 atoms in the primitive cell, 21.59 Å³ per atom, 12.01 g/cm³", "Neighbours: Hf1 has 8 Hf (2 at 2.84 and 6 at 3.53 Å) and 6 Sn at 2.94 Å. Hf2 has 5 Sn (2 at 2.88, 1 at 3.03 and 2 at 3.10 Å) and 10 Hf (4 at 3.51, 4 at 3.53 and 2 at 3.56 Å). Sn has 9 Hf at 2.88 to 3.10 Å and 2 Sn at 3.36 Å.", "Formation energy: −0.472 eV per atom, from hcp Hf (space group P6_3/mmc) and grey Sn (space group Fd-3m).", "Magnetism: no moments. No lower state came from starting with parallel spins.", "Band gap (r²SCAN+rVV10): none, so it is a metal. The density of states at the Fermi level, averaged over about 0.1 eV, is 0.45 per eV per atom.", "In r²SCAN+rVV10 it is a metal with spin–orbit coupling and without it. The coupling raises the density of states at the Fermi level by 0.02 per eV per atom, to 0.47.", "In r²SCAN+rVV10 the coupling lowers the formation energy by 0.003 eV per atom, to −0.475."]}, "run_times": {"this_calculation": ["r²SCAN+rVV10 single point, 2 runs (16 atoms): 12 s (150 k-points, light settings) and 20 s (36 k-points, spin-polarised) on 4 vCPUs (AMD EPYC).", "r²SCAN+rVV10 single point, 3 runs (16 atoms): from 10 s (324 k-points) to 27 s (150 k-points, spin-polarised, light settings) on 16 vCPUs (AMD EPYC), summing to 52 s.", "r²SCAN+rVV10 relaxation (16 atoms, 175 k-points, 5 steps): 12 s on 16 vCPUs (AMD EPYC).", "r²SCAN+rVV10 single point with band energies (16 atoms, 175 k-points, bands at 78 k-points): 22 s on 16 vCPUs (Intel Xeon).", "r²SCAN+rVV10 single point with density of states (16 atoms, 80 k-points, 640-point k-mesh for the density of states): 13 s on 16 vCPUs (Intel Xeon).", "r²SCAN+rVV10+SOC single point with density of states (16 atoms, 80 k-points, 640-point k-mesh for the density of states): 50 s on 16 vCPUs (AMD EPYC).", "Together these used 42 vCPU-minutes."]}}